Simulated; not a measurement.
{"formula": "Y2MgAl2", "space_group": "Cmmm", "property": "relaxed structure and formation energy", "method": {"name": "r²SCAN", "program": "dft", "known_error": "On alloys and other crystals with few anions or none in our tests, it missed measured formation enthalpies by 0.05 eV per atom and volumes by 1.5% on average. Its competing phases and elements may have used any of our builds. Put on one zero, their energies agreed within 0.13 meV per atom in nine of ten, but about one magnetic run in fifty ended in another state."}, "notes": ["A learned potential took the relaxation's first steps, and DFT finished it. No distortion of lower symmetry was looked for, except any that an order of spins or orbitals brings, so the crystal may be unstable against one.", "The hull is built from a list of measured and predicted phases of these elements, in the same method. Most of those were relaxed by a learned potential and then loosely by DFT, which in a few left the potential's cell as it was.", "In our tests the cohesive energies of 22 transition metals missed by 0.4 eV per atom on average, and a compound carries its elements' errors in proportion.", "The states at the Fermi level are averaged over about 0.1 eV.", "The formation energy is relative to hcp Y (ferromagnetic in r²SCAN, unlike the real metal; the moments lower that metal by about 40 meV per Y atom), hcp Mg and fcc Al."], "structure": {"cell": {"a": 4.433, "b": 14.953, "c": 3.625}, "sites": [["Y", "4i", 0, 0.1247, 0], ["Mg", "2c", 0.5, 0, 0.5], ["Al", "4j", 0, 0.2974, 0.5]], "relaxed_in": "r²SCAN", "before_relaxation": {"source": "a calculated one from the Alexandria database", "space_group": "Cmmm", "cell": {"a": 4.448, "b": 14.949, "c": 3.615}, "sites": [["Y", "4i", 0, 0.1244, 0], ["Mg", "2c", 0.5, 0, 0.5], ["Al", "4j", 0, 0.2979, 0.5]]}}, "values": {"formation_energy_eV_per_atom": -0.392, "energy_above_hull_meV_per_atom": 19, "cohesive_energy_eV_per_atom": 3.82, "band_gap_eV": 0.0, "states_at_fermi_level_per_eV_per_atom": 0.7, "unenhanced_sommerfeld_coefficient_mJ_per_K2_per_mol_of_atoms": 1.65, "density_g_per_cm3": 3.54, "volume_Å3_per_atom": 24.03, "magnetic_order": "none", "dimensions_of_bonding": 3, "is_polar": false, "nearest_neighbours_Å": {"Al–Al": 2.63, "Mg–Al": 3.03, "Y–Al": 3.09}, "neighbours": {"Y": "6 Al (4 at 3.09 and 2 at 3.15 Å), 4 Mg at 3.42 Å and 3 Y (2 at 3.62 and 1 at 3.73 Å)", "Mg": "2 Al at 3.03 Å (180° apart), 8 Y at 3.42 Å and 2 Mg at 3.62 Å [cuboctahedron]", "Al": "2 Al at 2.63 Å (115° apart), 1 Mg at 3.03 Å and 6 Y (4 at 3.09 and 2 at 3.15 Å)"}, "lowest_mixture_of_other_formulas": [{"formula": "Y2MgAl", "space_group": "Fm-3m", "share_of_atoms": 0.4, "formation_energy_eV_per_atom": -0.319, "structure_is_from": "the Materials Project"}, {"formula": "YAl2", "space_group": "Fd-3m", "share_of_atoms": 0.3, "formation_energy_eV_per_atom": -0.581, "structure_is_from": "the Materials Project"}, {"formula": "YMgAl", "space_group": "P-62m", "share_of_atoms": 0.3, "formation_energy_eV_per_atom": -0.364, "structure_is_from": "the Materials Project"}], "energy_above_that_mixture_meV_per_atom": 19}, "notes_on_the_results": {"notes": ["Another structure of this formula, one from Alexandria in space group P4/mbm, lies 5 meV per atom below the crystal, which counts as a tie, and its volume is about 2% larger.", "No lower state came from starting with parallel or opposed spins."]}, "run_times": {"relaxation_and_ground_state": ["The learned potential PET-MAD, first guess at the structure, which DFT may not use (5 atoms): 10 s on 4 vCPUs (AMD EPYC).", "r²SCAN single point, 10 runs: from 5 s (5 atoms, 256 k-points, light settings) to 12 s (10 atoms, 144 k-points, spin-polarised, light settings) on 4 vCPUs (AMD EPYC), summing to 91 s.", "r²SCAN single point, 2 runs (10 atoms, 144 k-points, spin-polarised, light settings): 8 s each on 16 vCPUs (AMD EPYC).", "r²SCAN relaxation (5 atoms, 320 k-points, 4 steps): 13 s on 4 vCPUs (AMD EPYC).", "r²SCAN relaxation (5 atoms, 792 k-points, 5 steps): 7 s on 16 vCPUs (AMD EPYC).", "r²SCAN single point with band energies (5 atoms, 384 k-points, bands at 334 k-points): 5 s on 16 vCPUs (AMD EPYC).", "Together these used 15 vCPU-minutes."]}}